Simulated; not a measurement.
{"formula": "CrV2O7", "space_group": "Pa-3", "property": "relaxed structure and formation energy", "method": {"name": "r²SCAN+U (U = 1 eV on Cr and 1 eV on V)", "program": "dft", "known_error": "On oxides and halides with a U in our tests, it missed measured formation enthalpies by 0.03 eV per atom and volumes by 1% on average. Its competing phases and elements may have used any of our builds. Put on one zero, their energies agreed within 0.13 meV per atom in nine of ten, but about one magnetic run in fifty ended in another state."}, "notes": ["A learned potential took the relaxation's first steps, and DFT finished it. No distortion of lower symmetry was looked for, except any that an order of spins or orbitals brings, so the crystal may be unstable against one.", "The hull is built from a list of measured and predicted phases of these elements, in the same method. Most of those were relaxed by a learned potential and then loosely by DFT, which in a few left the potential's cell as it was.", "The energies of the metals with a U, and of O₂, F₂ and Cl₂, each have a shift that is fitted to measured formation enthalpies.", "A label such as O1 counts that element's sites, in the structure's order.", "The formation energy is relative to Cr's fitted energy, V's fitted energy and O₂'s fitted energy.", "Our list of phases has no other structure of this formula, so none was compared.", "The relaxed crystal is itself among the listed phases, one from the Materials Project.", "r²SCAN+U can choose the wrong magnetic order, or give one to a crystal that really has none."], "caution": "Some of these results are doubtful; see the notes after them.", "structure": {"cell": {"a": 8.408}, "sites": [["Cr", "4a", 0, 0, 0], ["V", "8c", 0.3786, 0.3786, 0.3786], ["O", "4b", 0.5, 0.5, 0.5], ["O", "24d", 0.0647, 0.6872, 0.396]], "relaxed_in": "r²SCAN+U (U = 1 eV on Cr and 1 eV on V)", "before_relaxation": {"source": "a calculated one from the Materials Project", "space_group": "Pa-3", "cell": {"a": 8.636}, "sites": [["Cr", "4a", 0, 0, 0], ["V", "8c", 0.3808, 0.3808, 0.3808], ["O", "4b", 0.5, 0.5, 0.5], ["O", "24d", 0.0624, 0.6919, 0.4075]]}}, "values": {"formation_energy_eV_per_atom": -2.178, "energy_above_hull_meV_per_atom": 62, "band_gap_eV": 0.47, "gap_is_direct": false, "least_direct_gap_eV": 0.54, "density_g_per_cm3": 2.97, "volume_Å3_per_atom": 14.86, "magnetic_order": "ferromagnetic", "kind_of_order_is_decided_in_this_method": true, "net_moment_μB_per_formula_unit": 2.0, "dimensions_of_bonding": 3, "is_polar": false, "nearest_neighbours_Å": {"V–O": 1.68, "Cr–O": 1.88}, "neighbours": {"Cr": "6 O at 1.88 Å [CrO₆ octahedron]", "V": "4 O (3 at 1.68 and 1 at 1.77 Å) [VO₄ tetrahedron]", "O1": "2 V at 1.77 Å (180° apart)", "O2": "1 V at 1.68 Å and 1 Cr at 1.88 Å (V–O–Cr 157°)"}, "shortest_distances_of_other_pairs_Å": {"Cr–V": 3.5, "V–V": 3.54}, "lowest_mixture_of_other_formulas": [{"formula": "Cr2V4O13", "space_group": "P2_1/c", "share_of_atoms": 0.95, "formation_energy_eV_per_atom": -2.358, "structure_is_from": "the Materials Project"}, {"formula": "O2", "share_of_atoms": 0.05}], "energy_above_that_mixture_meV_per_atom": 62}, "notes_on_the_results": {"notes": ["Through its 6 O, Cr shares corners with 6 V. Through its 4 O, V shares corners with 3 Cr and 1 V (V–O–V 180°).", "Occupations of the d shells' natural orbitals, out of 1 for each spin, with U = 1 eV on Cr and 1 eV on V: Cr, majority 0.94 × 2, 0.43, 0.36 × 2 and minority 0.31 × 2, 0.20, 0.15 × 2; V, majority 0.36 × 2, 0.34, 0.30 × 2 and minority 0.33 × 2, 0.32, 0.28 × 2.", "The electrons with a U may settle in several states, and this is the lowest that a search found in this cell.", "The band gap is indirect, from R to a point near k = (0.43, 0, 0). Both edges of the gap belong to the majority spin. The least direct gap within one spin lies at a point near k = (0.43, 0, 0). Here k is in the reciprocal axes of the conventional cell.", "In our tests on oxides of tetravalent or pentavalent Cr, so narrow a gap in r²SCAN with a U was typically a quarter of HSE06's. So it may be several times too narrow, though the only one that we could set against measurement was too wide."]}, "run_times": {"relaxation_and_ground_state": ["The learned potential PET-OMat, first guess at the structure, which DFT may not use (40 atoms): 12 s on 4 vCPUs (AMD EPYC).", "r²SCAN+U single point, 11 runs (40 atoms, spin-polarised): from 20 s to 3.5 min (both of those: 3×3×3 k-mesh, light settings) on 4 vCPUs, summing to 15 min.", "r²SCAN+U single point, 7 runs (spin-polarised): from 11 s (40 atoms, 32 k-points, light settings) to 3.2 min (80 atoms, 64 k-points) on 16 vCPUs (AMD EPYC), summing to 10 min.", "r²SCAN+U single point (80 atoms, 16 k-points, spin-polarised, light settings): 5 s on one H100 GPU.", "r²SCAN+U search for the lowest filling of the orbitals, 2 runs (40 atoms, 4 k-points, spin-polarised, light settings): 16 to 95 s each on 4 vCPUs.", "r²SCAN+U relaxation, 2 runs (spin-polarised): 36 s (40 atoms, 32 k-points, 6 steps) and 2.6 min (80 atoms, 18 k-points, 8 steps) on 16 vCPUs (AMD EPYC).", "r²SCAN+U single point (40 atoms, 32 k-points, light settings): 15 s on 4 vCPUs (AMD EPYC).", "r²SCAN+U single point, 6 runs (spin-polarised): from 16 s (40 atoms, 54 k-points, light settings) to 2.4 min (80 atoms, 32 k-points, light settings) on 16 vCPUs (AMD EPYC), summing to 5.7 min.", "r²SCAN+U relaxation (40 atoms, 32 k-points, spin-polarised, 15 steps): 2.5 min on 16 vCPUs (AMD EPYC).", "r²SCAN+U single point with band energies (40 atoms, 128 k-points, bands at 33 k-points, spin-polarised): 4 s on one H100 GPU.", "r²SCAN+U single point with band energies, 2 runs (40 atoms, 128 k-points, spin-polarised): 21 s (bands at 14 k-points) and 24 s (bands at 7 k-points) on 16 vCPUs (AMD EPYC).", "Together these used 7.1 vCPU-hours and 10 s of an H100."]}}